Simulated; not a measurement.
{"formula": "Sr3Co2IrO9", "space_group": "C2", "property": "effective masses", "method": {"name": "r²SCAN+U without spin–orbit coupling or phonons, as the bare bands' conductivity masses, averaged over each edge's carriers at 300 K", "program": "The DFT code and BoltzTraP2 26.3.1"}, "notes": ["A carrier's mass is the harmonic mean over directions.", "The distance to the next band is the least at one k-point, among the states within 0.1 eV of the edge.", "Spin–orbit coupling on its heavy atoms can change the masses markedly.", "The moments are held in their order, which a real crystal may have lost at 300 K. Another order, even of nearly the same energy, can halve or double a heavy mass.", "Values are capped at 50 mₑ. A heavier mass is only rough, and the interpolation's noise can make it far too light.", "These masses can depend strongly on the U, and with the same U two codes differed by a quarter in one of our tests. Real carriers in such a crystal may hop as small polarons, which are left out.", "The remaining notes are on the crystal's structure and ground state.", "The magnetic orders were compared without spin–orbit coupling, which is strong on Ir, and can change which is lowest.", "r²SCAN+U can choose the wrong magnetic order, or give one to a crystal that really has none.", "With a U, an order of the d orbitals can distort a crystal far more than it really does."], "caution": "Some of these results are doubtful; see the notes after them.", "values": {"electron_mass_mₑ": 1.5, "electron_masses_by_direction_mₑ": {"along b": 0.51, "along a": 33, "along c": "over 50"}, "electron_density_of_states_mass_mₑ": 4.8, "effective_density_of_conduction_states_at_300_K_per_cm3": 2.6e+20, "distance_to_the_next_conduction_band_of_its_spin_eV": 0.15, "hole_mass_mₑ": 5.4, "hole_masses_by_direction_mₑ": {"along a": 2.5, "along b": 6.5, "along c": "over 50"}, "hole_density_of_states_mass_mₑ": 10, "effective_density_of_valence_states_at_300_K_per_cm3": 8.5e+20, "distance_to_the_next_valence_band_of_its_spin_eV": 0.0}, "structure": {"cell": {"a": 9.669, "b": 5.518, "c": 6.781, "beta": 90.81}, "sites": [["Sr", "2a", 0, 0, 0], ["Sr", "4c", 0.1659, 0.4996, 0.3285], ["Co", "4c", 0.1666, 0.5018, 0.8509], ["Ir", "2b", 0, 0.0023, 0.5], ["O", "2a", 0, 0.4862, 0], ["O", "4c", 0.0831, 0.7583, 0.6638], ["O", "4c", 0.0864, 0.2526, 0.6593], ["O", "4c", 0.1597, 0.9996, 0.3349], ["O", "4c", 0.2464, 0.232, 0.0024]], "relaxed_in": "r²SCAN+U (U = 2.3 eV on Co)", "starting_structure": "a calculated one from the Alexandria database"}, "ground_state": {"method": "r²SCAN+U", "program": "dft", "energy_above_hull_meV_per_atom": 20, "magnetic_order": "antiferromagnetic", "kind_of_order_is_decided_in_this_method": false}, "notes_on_the_results": {"notes": ["Electrons: 0.51 mₑ along b, 32.9 along a and 1200 along c, with a harmonic mean of 1.50. Their density-of-states mass, with all bands and valleys, is 4.76 mₑ. At the edge's own wavevector, the next band of its spin lies 0.74 eV higher. Among the states within 0.1 eV of the edge, that vertical distance falls to about 0.15 eV.", "Holes: 2.52 mₑ along a, 6.48 along b and 100 along c, with a harmonic mean of 5.35. Their density-of-states mass, with all bands and valleys, is 10.4 mₑ. At the edge's own wavevector, the next band of its spin lies 0.03 eV lower. Among the states within 0.1 eV of the edge, that vertical distance falls to zero.", "The gap of these bands, 0.57 eV, is well under HSE06's, 1.63, but HSE06 can overstate the gaps of such compounds, so either may be the nearer.", "The real crystal may be a metal, without these band edges.", "The magnetic cell is twice as large as the crystal's primitive cell. That folds the bands, so the next band can be the same one, brought from another wavevector.", "The remaining notes are on the crystal's structure and ground state.", "The crystal's relaxation began in space group P-3m1 with 15 atoms in the primitive cell, and didn't keep that symmetry.", "The crystal has moments on Ir, which has no U, and in our tests on such compounds the gap in r²SCAN+U was typically a third of HSE06's."], "on_the_method": {"known_error": "We have no test on magnets or on bands as narrow as its holes', whose masses depend strongly on the functional and the U, and whose real carriers often hop as small polarons."}}, "run_times": {"this_property": ["r²SCAN+U single point with band energies, 6 runs (30 atoms, 120 k-points, spin-polarised): from 68 s (bands at 43 k-points) to 4.9 min (bands at 320 k-points) on 16 vCPUs (AMD EPYC), summing to 21 min.", "BoltzTraP2, band interpolation and Boltzmann transport (30 atoms, 18 bands, 809 irreducible k-points): 33 s on 4 vCPUs (AMD EPYC).", "Together these used 5.6 vCPU-hours."]}}